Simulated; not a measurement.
{"formula": "HfB2O5", "space_group": "P2_1/c", "property": "relaxed structure and ground state", "method": {"name": "PBE0", "program": "dft", "in_general": "The crystal is relaxed with density functional theory in a plane-wave PAW code, using PBE0, a hybrid functional with a quarter of exact exchange, with spin. DFT starts from a learned potential's guess (PET-MAD or PET-OMat) where that lies near the starting structure, and from the starting structure too where the guess goes far. A few collinear magnetic orders are tried wherever a moment survives, and the relaxation keeps the starting symmetry unless such an order lowers it. All this is at 0 K, for perfectly ordered crystals, without zero-point energy, spin–orbit coupling, a Hubbard U or long-range dispersion forces. Here r²SCAN relaxes each crystal first and searches its magnetic orders. PBE0 then relaxes it again on a coarser k-mesh, and its energy is corrected to the usual mesh by the change that r²SCAN shows between the two. In HSE06, where we tested it, that leaves an error of about 2 meV per atom in an insulator, and up to 20 in a metal. Where both functionals give a crystal no moments and a gap of over 0.15 eV, and r²SCAN shows that the coarser mesh displaces its structure, that is corrected in the same way."}, "values": {"volume_Å3_per_atom": 8.47, "density_g_per_cm3": 6.87, "formation_energy_eV_per_atom": -2.939, "band_gap_eV": 7.06, "least_direct_gap_eV": 7.21, "magnetic_order": "none"}, "structure": {"cell": {"a": 4.386, "b": 6.896, "c": 8.96, "beta": 90.65}, "sites": [["Hf", "4e", 0.0008, 0.1124, 0.1708], ["B", "4e", 0.4654, 0.0874, 0.667], ["B", "4e", 0.4719, 0.7296, 0.5763], ["O", "4e", 0.2126, 0.5908, 0.82], ["O", "4e", 0.2302, 0.598, 0.5323], ["O", "4e", 0.3071, 0.1549, 0.8084], ["O", "4e", 0.3307, 0.604, 0.1503], ["O", "4e", 0.3491, 0.2223, 0.5553]], "relaxed_in": "PBE0", "starting_structure": "a calculated one from the Materials Project", "before_relaxation": {"space_group": "P2_1/c", "cell": {"a": 4.373, "b": 6.889, "c": 8.959, "beta": 90.62}, "sites": [["Hf", "4e", 0.0008, 0.1119, 0.1705], ["B", "4e", 0.464, 0.0869, 0.6668], ["B", "4e", 0.4731, 0.7287, 0.5762], ["O", "4e", 0.2123, 0.5904, 0.8201], ["O", "4e", 0.2306, 0.5965, 0.5317], ["O", "4e", 0.3034, 0.155, 0.8086], ["O", "4e", 0.329, 0.6052, 0.1508], ["O", "4e", 0.3464, 0.2224, 0.5553]]}}, "notes_on_the_results": {"notes": ["Relaxed HfB₂O₅: space group P2_1/c, 32 atoms in the primitive cell, 8.47 Å³ per atom, 6.87 g/cm³", "Neighbours: Hf has 8 O at 2.08 to 2.42 Å [2 more O at 3.24 to 3.33 Å]. B1 and B2 have 4 O at 1.42 to 1.52 Å. O1 and O2 have 1 B at 1.42 to 1.45 Å and 2 Hf at 2.08 to 2.25 Å. O3 has 2 B at 1.50 and 1.52 Å (112° apart) and 2 Hf at 2.29 and 2.42 Å. O4 and O5 have 2 B at 1.45 to 1.47 Å (121 to 126° apart) and 1 Hf at 2.18 Å. The shortest Hf–Hf distance is 3.43 Å.", "Formation energy: −2.939 eV per atom, from hcp Hf (space group P6_3/mmc), α-rhombohedral B (space group R-3m) and O₂ molecules.", "Magnetism: no moments.", "r²SCAN had relaxed the crystal to 8.49 Å³ per atom.", "Band gap (PBE0): 7.06 eV, indirect, from the zone-boundary point k = (0.5, 0, 0) to Γ. The least direct gap is 7.21 eV, at a point near k = (0.03, 0.21, −0.11). On this structure r²SCAN's gap is 5.02 eV, and its least direct gap is 5.16 eV. Here k is in the reciprocal axes of the conventional cell."]}, "run_times": {"this_calculation": ["The learned potential PET-MAD, first guess at the structure, which DFT may not use (32 atoms): 17 s on 4 vCPUs (Intel Xeon).", "r²SCAN single point, 3 runs (32 atoms): from 6 s (36 k-points, spin-polarised) to 20 s (144 k-points) on 16 vCPUs, summing to 43 s.", "r²SCAN single point (32 atoms, 18 k-points): 7 s on 4 vCPUs (AMD EPYC).", "r²SCAN relaxation (32 atoms, 36 k-points, 5 steps): 6 s on 16 vCPUs (AMD EPYC).", "PBE0 relaxation (32 atoms, 18 k-points, 5 steps): 69 s on 16 vCPUs (AMD EPYC).", "r²SCAN single point with band energies, 3 runs (32 atoms, 36 k-points): from 5 s (bands at 17 k-points) to 23 s (bands at 93 k-points) on 16 vCPUs, summing to 38 s.", "PBE0 single point with band energies (32 atoms, 24 k-points, bands at 3 k-points): 48 s on 16 vCPUs (Intel Xeon).", "Together these used 56 vCPU-minutes."]}}